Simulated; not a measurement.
{"formula": "Bi2MnF12", "space_group": "P1", "property": "effective masses", "method": {"name": "r²SCAN+U without spin–orbit coupling or phonons, as the bare bands' conductivity masses, averaged over each edge's carriers at 300 K", "program": "The DFT code and BoltzTraP2 26.3.1"}, "notes": ["A carrier's mass is the harmonic mean over directions.", "The distance to the next band is the least at one k-point, among the states within 0.1 eV of the edge.", "A density-of-states mass is that of one band with both spins which would hold as many carriers.", "Spin–orbit coupling on its heavy atoms can change the masses markedly.", "The moments are held in their order, which a real crystal may have lost at 300 K. Another order, even of nearly the same energy, can halve or double a heavy mass.", "Values are capped at 50 mₑ. A heavier mass is only rough, and the interpolation's noise can make it far too light.", "These masses can depend strongly on the U, and with the same U two codes differed by a quarter in one of our tests. Real carriers in such a crystal may hop as small polarons, which are left out.", "Coordinates of k are in the reciprocal axes of the conventional cell.", "The remaining notes are on the crystal's structure and ground state.", "In our tests on five chlorides and bromides, the gap in r²SCAN with a U was up to 1.5 eV too narrow. We have tested no fluoride, whose gap may be several eV too narrow.", "r²SCAN+U can choose the wrong magnetic order, or give one to a crystal that really has none."], "caution": "Some of these results are doubtful; see the notes after them.", "values": {"electron_mass_mₑ": 3.4, "electron_masses_by_direction_mₑ": {"at 13° from a": 2.1, "at 3° from [111]": 2.8, "at 26° from b": 30}, "electron_density_of_states_mass_mₑ": 3.8, "effective_density_of_conduction_states_at_300_K_per_cm3": 1.9e+20, "conduction_bottom_at": "near k = (−0.36, 0.07, 0.12)", "distance_to_the_next_conduction_band_of_its_spin_eV": 1.14, "distance_to_the_conduction_bottom_of_the_other_spin_eV": 0.23, "hole_mass_mₑ": 15, "hole_masses_by_direction_mₑ": {"at 27° from [1−1−1]": 9.3, "along [01−1]": 14, "at 6° from the normal to the bc plane": "over 50"}, "hole_density_of_states_mass_mₑ": 13, "effective_density_of_valence_states_at_300_K_per_cm3": 1.2e+21, "valence_top_at": "near k = (−0.11, 0.4, 0.13)", "distance_to_the_next_valence_band_of_its_spin_eV": 0.05, "distance_to_the_valence_top_of_the_other_spin_eV": 0.04}, "structure": {"cell": {"a": 5.171, "b": 5.176, "c": 8.285, "alpha": 101.7, "beta": 97.57, "gamma": 108.77}, "sites": [["Bi", "1a", 0, 0, 0], ["Bi", "1a", 0.3809, -0.0401, 0.6522], ["Mn", "1a", 0.7003, 0.5283, 0.3178], ["F", "1a", 0.0134, 0.7588, 0.7196], ["F", "1a", 0.0876, 0.6926, 0.4176], ["F", "1a", 0.1988, 0.7416, 0.0536], ["F", "1a", 0.2312, 0.2201, 0.5634], ["F", "1a", 0.3335, 0.3553, 0.2193], ["F", "1a", 0.3668, 0.208, 0.8892], ["F", "1a", 0.5128, 0.7297, 0.7919], ["F", "1a", 0.6026, 0.7725, 0.4848], ["F", "1a", 0.6736, 0.2853, 0.4384], ["F", "1a", 0.754, 0.796, 0.1992], ["F", "1a", 0.7855, 0.313, 0.1558], ["F", "1a", 0.7799, 0.2187, 0.7466]], "relaxed_in": "r²SCAN+U (U = 1.7 eV on Mn)", "starting_structure": "a calculated one from the Open Quantum Materials Database"}, "ground_state": {"method": "r²SCAN+U", "program": "dft", "energy_above_hull_meV_per_atom": 28, "magnetic_order": "ferromagnetic", "kind_of_order_is_decided_in_this_method": false}, "notes_on_the_results": {"notes": ["Holes, whose edge lies at a point near k = (−0.11, 0.4, 0.13): 9.35 mₑ at 27° from [1−1−1], 14.0 along [01−1] and 63 at 6° from the normal to the bc plane, with a harmonic mean of 15.4. Their density-of-states mass, that of one band with both spins which would hold as many carriers as all their valleys do, is 13.4 mₑ. At the edge's own wavevector, the next band of its spin lies 0.14 eV lower. Among the states within 0.1 eV of the edge, that vertical distance falls to about 0.05 eV. The other spin's edge lies about 0.04 eV lower.", "HSE06 puts the valence top at zone-boundary point k = (0, 0.5, 0), so the holes' masses may differ from these.", "The remaining notes are on the crystal's structure and ground state.", "The crystal's relaxation moved far from the starting structure.", "Learned potentials relaxed some other structures of this formula and put them higher, and DFT didn't calculate them, so one may still be lower.", "The magnetic order is undecided, since the lowest states are too close to rank with confidence.", "The gap depends on the order: in r²SCAN+U and on the same k-points, another state, with opposed spins and no net moment, has a gap that is 0.05 eV wider."], "on_the_method": {"known_error": "We have no test on magnets or on bands as narrow as its electrons' and holes', whose masses depend strongly on the functional and the U, and whose real carriers often hop as small polarons."}}, "run_times": {"this_property": ["r²SCAN+U single point with band energies, 6 runs (15 atoms, 196 k-points, spin-polarised): from 26 s (bands at 7 k-points) to 78 s (bands at 320 k-points) on 16 vCPUs (AMD EPYC), summing to 4.9 min.", "BoltzTraP2, band interpolation and Boltzmann transport (15 atoms, 8 bands, 422 irreducible k-points): 15 s on 4 vCPUs (AMD EPYC).", "Together these used 79 vCPU-minutes."]}}